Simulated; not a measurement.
{"formula": "BaHf(BO3)2", "space_group": "R-3c", "property": "point defect", "of": {"defect": "F on O's site"}, "method": {"name": "r²SCAN supercell at one k-point, searched from several starting structures in PBEsol, corrected for its size, and set against HSE06's band edges", "program": "VASP 6.6.1, with our DFT code for the band edges and the permittivity, and pydefect 0.10.1 for the correction", "known_error": "Twenty donors' levels were 0.15 eV from measured ones on average, but the seven deeper than 0.1 eV were 0.4 off and the worst 1.4; formation energies were 0.5 eV off for Schottky and Frenkel pairs, nearly all in halides, and a like calculation of neutral oxygen vacancies was 0.8 eV off."}, "notes": ["The remaining notes are on the crystal's structure and ground state.", "The gap in r²SCAN is typically 20 to 30% too narrow, by our tests."], "caution": "Some of these results are doubtful; see the notes after them.", "values": {"host_band_gap_eV": 6.59, "stable_charges": [1, -1], "further_charges_may_be_stable": true, "transition_levels": [{"charges": "+1/-1", "above_valence_band_eV": 4.77, "below_conduction_band_eV": 1.83}], "formation_energy_with_fermi_level_at_valence_band_top_eV": {"+1": -2.69, "0": 2.48, "-1": 6.85}, "formation_energy_with_fermi_level_in_mid_gap_eV": 0.61, "growth_for_these_energies": {"favours_the_defect": "most", "chemical_potentials_from_elements_at_0_K_eV": {"F": -4.6, "O": -4.23}, "in_equilibrium_with": ["solid HfO₂ from the Materials Project", "solid B₆O from the Materials Project", "solid Ba₂HfF₈ (structure by analogy)", "solid BaB₂O₃F₂ from our own calculations"]}, "capture_of_a_carrier": {"charge_before": -1, "captures": "hole", "zero_phonon_line_eV": 4.37, "relaxation_energy_eV": 1.87, "mean_phonon_energy_meV": 79, "huang_rhys_factor": null, "classical_barrier_to_nonradiative_capture_eV": 0.83, "emission_peak_if_radiative_eV": 2.5, "emission_width_at_300_K_eV": 0.95}}, "structure": {"cell": {"a": 5.155, "c": 33.952}, "sites": [["Ba", "6a", 0, 0, 0.25], ["Hf", "6b", 0, 0, 0], ["B", "12c", 0, 0, 0.1312], ["O", "36f", 0.0334, 0.4593, 0.2971]], "relaxed_in": "r²SCAN", "starting_structure": "a measured one from the Crystallography Open Database"}, "ground_state": {"method": "r²SCAN", "program": "our DFT code", "energy_above_hull_meV_per_atom": 0, "magnetic_order": "none"}, "notes_on_the_results": {"notes": ["Charges from +1 to −3 were calculated, in a supercell of 80 atoms whose images lie 10.3 Å apart. There, at one mean-value k-point, away from Γ, VASP relaxed 19 defect structures with PBEsol, and then, with r²SCAN, the best at each charge that the defect held. A relaxation stops, often at its first step in the second functional, once it is predicted to gain under 4 meV more in the first or 8 meV in the second, and that gain is counted. One that runs out of steps may have up to 50 meV left. The size correction (after Kumagai and Oba) uses a static permittivity of 11.3 to 12.9 by axis. Of two sites it is on the one that is lowest at a charge of +1, by 0.01 eV in PBEsol. Its other charges were started only there, and on another site its levels may differ.", "Aligned by the mean electrostatic potential, HSE06's valence-band top lies 0.81 eV below r²SCAN's, and its conduction-band bottom 0.39 eV above r²SCAN's, whose gap is 5.40 eV with the supercell's settings. These values leave out spin–orbit coupling, which narrows the ground state's gap by 0.02 eV. Unless it is said below, a deep level stays put while those edges move, so its depth changes by that edge's shift.", "The level (+1/−1) takes more than one electron at once (negative U), and there the charge 0 lies 0.40 eV higher.", "At a charge of +1, it has 1 B at 1.46 Å, where O had 1 B at 1.37 Å and 1 Hf at 2.07 Å (of which 1 Hf is now 2.30 Å away). At a charge of −1, it has 1 Hf at 2.13 Å, 2 B at 2.41 to 2.58 Å, 2 O at 2.55 Å and 2 Ba at 2.66 to 2.84 Å, where O had 1 B at 1.37 Å, 1 Hf at 2.07 Å and 1 Ba at 2.79 Å, and lies 1.2 Å off the site. At a charge of −3, it has 1 Hf at 2.04 Å, 1 B at 2.65 Å and 1 Ba at 2.68 Å, where O had 1 B at 1.37 Å, 1 Hf at 2.07 Å and 1 Ba at 2.79 Å, and lies 0.7 Å off the site, and one B atom has moved 0.8 Å away from the defect's site.", "At a charge of −1 the defect can capture a hole from the valence-band top, which frees 4.37 eV. The atoms then move, by 6.1 amu^½ Å in mass-weighted distance, and give 1.87 eV to phonons, so the emission peaks at 2.50 eV. Of that relaxation, 0.43 eV is the correction for the cell's size, mostly for the ions' polarisation beyond it. The motion and its forces are only those within the cell. By the forces that set off that motion, the phonons' mean energy is 79 meV, and so the Huang–Rhys factor is 24. That makes the band 0.90 eV wide at half its height in the cold, and 0.95 eV at 300 K. The two states' parabolas cross 0.83 eV up, which is the classical barrier to capture without light. Any error in HSE06's gap passes into these energies. This capture is at the level (0/−1), 4.37 eV above the valence-band top and 2.22 eV below the conduction-band bottom. That isn't among the levels above, since the state at a charge of 0 misses being stable by 0.40 eV where it comes nearest. In that state, with one unpaired electron and 57% of the atoms' spin on one B, it has 1 Hf at 2.08 Å, 1 B at 2.15 Å and 1 Ba at 2.68 Å, where O had 1 B at 1.37 Å, 1 Hf at 2.07 Å and 1 Ba at 2.79 Å, and lies 0.5 Å off the site. Stiff modes rule the phonons' mean energy, and far softer ones the atoms' motion, so that Huang–Rhys factor can't be trusted. The hole is taken from its band's edge, though by this method it first traps itself in this crystal, by 0.73 eV, which would lower the zero-phonon line by as much. In our tests in GaN, this method's emission peaks were 0.15 to 0.9 eV too low.", "At a charge of −3, but for the move of the conduction-band bottom to HSE06's, electrons are bound hardly more deeply than in the perfect crystal, if at all, and may lie on the host. So that charge isn't counted. Whether a charge more negative than −1 is stable isn't known, since that turns on an energy that this method can't give.", "These numbers aren't settled, and are only for information. With the Fermi level at the valence-band top, the formation energy came out at 12.95 eV at a charge of −2 and 18.88 eV at −3. Counted from the valence-band top, the runs put the level (−1/−3) at 6.01 eV.", "F₂ and O₂ are taken as no richer than at 1000 K and 1 bar, and all else is at 0 K. With the Fermi level less than 2.69 eV above the valence-band top its energy is below zero, so it would form until it had pushed the Fermi level back.", "Only the nearest neighbours are listed, so longer bonds may be left out. HSE06 often makes so wide a gap too narrow, by a few tenths of an eV or, in the widest, by over 2 eV, so levels may lie further from one edge or both than is given, and one just inside the true gap may be missed. The edges' error also passes into the formation energies of charged states, and of those with a shallow or localised carrier.", "The remaining notes are on the crystal's structure and ground state.", "The crystal's relaxation began in space group R3c with 20 atoms in the primitive cell, and ended within 0.03 Å of the higher symmetry of space group R-3c."]}, "run_times": {"this_property": ["Our DFT code, r²SCAN single point, 2 runs (20 atoms): 16 s (49 k-points) and 29 s (196 k-points) on 4 vCPUs (Intel Xeon).", "Our DFT code, HSE06 single point with band energies (20 atoms, 25 k-points, bands at 1 k-point): 49 s on 16 vCPUs (AMD EPYC).", "Our DFT code, r²SCAN single point with band energies (20 atoms, 100 k-points, bands at 4 k-points): 16 s on 4 vCPUs (AMD EPYC).", "Our DFT code, r²SCAN DFPT Γ-point phonons, permittivity and Born charges with their ground state (20 atoms, 49 k-points, further k-points of its own for the field's response): 3.3 min on 4 vCPUs (Intel Xeon 6975P-C).", "pydefect, finite-size charge corrections, 23 runs: 2 to 3 s each on 4 vCPUs, summing to 53 s.", "Its runs, timed or not, include those on the perfect crystal, and any on an element, but not those behind its hull of competing phases."]}}